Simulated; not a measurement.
{"formula": "Ca2Zn3", "space_group": "Immm", "property": "optical response and colour of a metal", "method": {"name": "r²SCAN", "program": "dft", "known_error": "In our tests on 21 metals, its reflectance near 633 nm missed the measured one by 4 percentage points in the median, but by 19 to 28 in copper, TiN and AuAl₂, and in an earlier test by 38 in VN."}, "notes": ["The spectrum is that of independent particles, without local fields or spin–orbit coupling. The free electrons' damping isn't calculated, but taken as 0.1 eV. The transitions between bands are smeared by 0.1 eV, and their lifetimes, which would smooth peaks and dips, are left out.", "A reflectance is a flat surface's at normal incidence, and the colour is that of its mirror reflection in daylight. They and ε are means over polarisations. The film is free-standing and has that mean ε, and the sunlight is AM1.5G. The sphere is far smaller than the wavelength, and a value for a range is a mean over photon energy. The dip is the lowest clear local minimum from 390 to 750 nm, and its place is only rough.", "The lowest plasmon is taken as the first energy at which ε₁ rises through zero with an ε₂ under 2, or under 5 if that zero is sharp. The strongest peak of energy loss can lie far higher."], "structure": {"cell": {"a": 4.436, "b": 5.35, "c": 9.431}, "sites": [["Ca", "4i", 0, 0, 0.3074], ["Zn", "2b", 0, 0.5, 0.5], ["Zn", "4g", 0, 0.2519, 0]], "relaxed_in": "r²SCAN", "starting_structure": "a calculated one from the Alexandria database"}, "values": {"unscreened_plasma_energy_of_free_electrons_eV": 4.91, "least_unscreened_plasma_energy_over_polarisations_eV": 4.15, "polarisation_of_plasmon_and_onset": "along a", "lowest_plasmon_eV": 2.93, "interband_onset_eV": null, "width_of_clear_window_above_plasmon_eV": 0.0, "reflectance_percent": {"450 nm": 57, "550 nm": 67, "633 nm": 73, "650 nm": 74}, "permittivity_at_633_nm": {"ε1": -14, "ε2": 13}, "dip_in_reflectance": {"wavelength_nm": 410, "reflectance_percent": 49}, "interband_ε2": {"0.5 eV": 44, "0.75 eV": 42, "1 eV": 39, "1.25 eV": 25, "1.5 eV": 19, "2 eV": 11, "3 eV": 4.3, "5 eV": 4.7}, "plasmonic_quality_−ε1/ε2_at_633_nm": 1.1, "colour_CIELAB": {"L*": 86, "a*": 0, "b*": 9, "C*": 9}, "sunlight_absorbed_by_an_opaque_piece_percent": 31, "daylight_through_a_10_nm_film_percent": 36, "width_of_hyperbolic_range_eV": 0.0, "absorption_of_a_small_sphere_in_water_um2_per_um3": {"400 to 700 nm": 26, "700 to 1350 nm": 4.7}, "mean_interband_ε2_from_800_to_2500_nm": 33}, "ground_state": {"method": "r²SCAN", "program": "dft", "energy_above_hull_meV_per_atom": 4, "magnetic_order": "none"}, "notes_on_the_results": {"notes": ["The free electrons' plasma energy is 4.91 eV (5.6 along a, 4.9 along b and 4.1 along c). The plasmon is given for light polarised along a, where the crystal conducts best. With the transitions between bands, the lowest plasmon lies at 2.93 eV, where that polarisation's ε₁ rises through zero and ε₂, with the free electrons' part, is 4.5. With such a loss a zero counts only if its width is under a fifth of its energy, and this one's width is 0.47 eV. By axis, the lowest plasmons are: 2.93 eV along a, none under 8 eV along b and none under 8 eV (a zero at 1.23 eV is too damped) along c.", "Up to 8 eV, the mean ε₂ of the transitions between bands has a local peak of 6.3 at 3.3 eV. For light polarised along a, the ε₂ of the transitions between bands is already over 1 at 0.3 eV, the lowest energy that is looked at, so no onset is given. It is over 1 at the plasmon, so no clear window, in which it would stay under 1, opens there.", "At 633 nm, by axis, ε is −10 + 5.8i along a, −22 + 16i along b and −9.4 + 17i along c. Depending on the polarisation, it reflects 76% along a, 79% along b and 64% along c, a contrast of 15 points.", "Between 0.5 and 5 eV, a small sphere of it in water absorbs with its most prominent peak at 3.67 eV, where its cross-section for each volume is 108 μm² per μm³ and ε is −3.6 + 1.9i for the polarisation that absorbs most. The sphere's plasmon needs ε₁ near −3.5 and a small ε₂.", "From 2.94 eV to 3.88 eV, ε₁ is negative for one polarisation and positive for another, and that is the widest of several such stretches. But to count as hyperbolic it has to be larger in size than ε₂ in both, and no such range is 0.05 eV wide. Within that stretch it comes nearest at 3.04 eV, where ε is 2.3 + 6.1i along a, −8.9 + 2.3i along b and −0.11 + 5.6i along c."]}, "run_times": {"this_property": ["r²SCAN single point with independent-particle optics (5 atoms, 600 k-points, 73 bands, k·p interpolation between the k-points): 67 s on 4 vCPUs (AMD EPYC)."]}}